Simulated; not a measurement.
{"formula": "LaS", "space_group": "Fm-3m", "property": "the elastic constants, and the bulk, shear and Young's moduli", "method": {"name": "small strains, starting from the crystal as relaxed in AM05", "program": "VASP 6.6.1", "run_in": "AM05", "as_run": ["VASP strained the relaxed crystal, in AM05."], "in_general": "The cell is strained slightly along each independent direction, its atoms are relaxed, and the elastic constants are read from the stresses, in the ground state's own method and magnetic order. The moduli are Hill's means for a dense polycrystal at 0 K. They say how a perfect crystal gives at first, and nothing of when it yields or breaks. Our DFT code, VASP or ABINIT gives the forces and stresses, and our own scripts fit the constants to them. Outside our DFT code they also relax the atoms, and they correct VASP's stress for its cutoff."}, "notes": ["VASP strained the relaxed crystal, in AM05."], "caution": "Some of these results are doubtful; see the notes after them.", "values": {"bulk_modulus_in_GPa": 88, "shear_modulus_in_GPa": 42, "Young's_modulus_in_GPa": 108}, "structure": {"cell": {"a": 5.809}, "sites": [["La", "4a", 0, 0, 0], ["S", "4b", 0.5, 0.5, 0.5]], "relaxed_in": "AM05", "starting_structure": "a measured one from the Crystallography Open Database"}, "notes_on_the_results": {"notes": ["Elastic constants in GPa (atoms relaxed under strains of about 2%): C₁₁ = 213, C₁₂ = 24.9, C₄₄ = 22.7.", "A polycrystal, by Hill's mean: bulk modulus 87.5 GPa, shear modulus 41.9 GPa, Young's modulus 108 GPa, Poisson's ratio 0.29. The crystal is so anisotropic that the mean is only a rough guide, since Reuss's and Voigt's bounds put the shear modulus between 32.6 and 51.2 GPa."]}, "run_times": {"this_calculation": ["The learned potential PET-OMat, finite-difference Hessian to precondition DFT's relaxation, 2 runs (2 atoms): 1 s each on 4 vCPUs (AMD EPYC).", "VASP, AM05 relaxation in a fixed cell for the elastic constants, 2 runs (2 atoms, 20×20×20 k-mesh, 1 step): 81 to 86 s each on 16 vCPUs (AMD EPYC).", "Together these used 45 vCPU-minutes."]}}